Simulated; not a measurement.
{"formula": "PdCu6Au", "space_group": "P-6m2", "property": "electric field gradients and quadrupole couplings", "method": {"name": "r²SCAN", "program": "our DFT code", "known_error": "These runs use's own PAW data, which differ from the ground state's."}, "notes": ["The gradients are for atoms at rest. Vzz is the tensor's principal value of largest size. A coupling is the size of eQVzz/h, for the isotope's tabulated quadrupole moment Q (Stone, IAEA, INDC(NDS)-0833, 2021). A site's number counts its element's sites in the structure's order.", "Spin–orbit coupling is left out, which can move the gradients at and beside Au. In our tests it moved some heavy elements' by next to nothing, and Bi's in Bi₂Se₃ by over half.", "At Pd, Cu1 and Cu2, a coarser mesh of k-points may change the gradient by up to a quarter, or by 0.04 × 10²¹ V/m² where it is small."], "caution": "Some of these results are doubtful; see the notes after them.", "structure": {"cell": {"a": 5.242, "c": 4.269}, "sites": [["Pd", "1a", 0, 0, 0], ["Cu", "3j", 0.506, 0.494, 0], ["Cu", "3k", 0.8303, 0.1697, 0.5], ["Au", "1d", "1/3", "2/3", 0.5]], "relaxed_in": "r²SCAN", "starting_structure": "a calculated one from the Alexandria database"}, "values": {"sites": {"Pd": {"Vzz_1e21_V_per_m2": 0.82, "asymmetry": 0.0, "isotope": "105Pd", "quadrupole_coupling_size_MHz": 13.1, "highest_NQR_line_MHz": 3.93}, "Cu1": {"Vzz_1e21_V_per_m2": -1.17, "asymmetry": 0.87, "isotope": "63Cu", "quadrupole_coupling_size_MHz": 6.23, "highest_NQR_line_MHz": 3.49}, "Cu2": {"Vzz_1e21_V_per_m2": 0.79, "asymmetry": 0.45, "isotope": "63Cu", "quadrupole_coupling_size_MHz": 4.23, "highest_NQR_line_MHz": 2.18}, "Au": {"Vzz_1e21_V_per_m2": 4.37, "asymmetry": 0.0, "Vzz_axis": "along c", "isotope": "197Au", "quadrupole_coupling_size_MHz": 57.8, "highest_NQR_line_MHz": 28.9}}}, "ground_state": {"method": "r²SCAN", "program": "our DFT code", "energy_above_hull_meV_per_atom": 16, "magnetic_order": "none"}, "notes_on_the_results": {"notes": ["By Löwdin's projections in our DFT code, Au's d orbitals hold 9.74 electrons, and dxy + dx²−y² − (dxz + dyz)/2 − dz² is −0.01, with z along the axis of Vzz. These counts move charge from anions to cations, so they compare only between sites with like neighbours, and to about 0.03 electron. A positive imbalance makes Vzz more positive, but uneven p orbitals, which aren't counted, often outweigh it.", "The gradient at Pd is what is left of large parts that cancel. In our repeats of gradients over 0.3 × 10²¹ V/m² that passed our other checks, our DFT code's and VASP's sizes differed by over a quarter at 3 of 36 sites of Pd.", "The gradient at Au is less sure than the known error says. Those of linear gold(I) were 11 to 38% too small, and those of square-planar gold(III) up to 1.9 mm/s off, most of all where the measured one is near zero.", "Where the asymmetry is near 1, Vzz's sign and axis say little.", "The remaining notes are on the crystal's structure and ground state.", "The crystal lies 16 meV per atom above another structure of this formula, one from Alexandria in space group P4/mmm."]}, "run_times": {"this_property": ["Our DFT code, r²SCAN single point with electric field gradients (8 atoms, 4,864 k-points): 1.7 min on 4 vCPUs (Intel Xeon).", "Our DFT code, r²SCAN single point with electric field gradients on a coarser k-mesh as a check (8 atoms, 2,160 k-points): 66 s on 4 vCPUs (Intel Xeon).", "Our DFT code, r²SCAN single point (8 atoms, 1,200 k-points): 74 s on 4 vCPUs (Intel Xeon).", "Together these used 16 vCPU-minutes."]}}